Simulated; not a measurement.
{"formula": "In2PaCl6", "space_group": "P2_1/c", "property": "Bader charges", "method": {"name": "r²SCAN+rVV10, with Bader's analysis of the density", "program": "our DFT code", "known_error": "In our tests on over 100 crystals, our DFT code's and VASP's mean charges of an element differed by 0.01 e in the median, and by about 0.3 e at most, in perchlorates, where our DFT code's match a calculation with all the electrons."}, "notes": ["A Bader charge is not an oxidation state: in a salt it's usually smaller, and in an alloy it also counts how the atoms share the space.", "Our own script averages the atoms' charges, and gives any maximum of the density on a bond between two like atoms of a non-metal or metalloid to those atoms.", "The values leave out spin–orbit coupling.", "The remaining notes are on the crystal's structure and ground state.", "Few compounds of Pa have been made, so a missing competing phase is likelier than usual.", "A partly filled 5f shell has several states in r²SCAN, and a calculation can end in one that is up to 0.1 eV per atom above the lowest, with another gap and another ranking of the magnetic orders.", "r²SCAN puts the filled 5f levels of protactinium too high and the empty ones too low, so the real gap may be much wider than r²SCAN's, as it was by 1.5 to 2 eV in our tests of three dioxides.", "With spin–orbit coupling a gap in r²SCAN+rVV10 is usually too narrow, so it needn't be nearer the real one than the gap without.", "r²SCAN+rVV10 can choose the wrong magnetic order, or give one to a crystal that really has none."], "caution": "The crystal's structure or ground state is in some doubt; see the notes after the results.", "values": {"mean_charges_e": {"In": 0.82, "Pa": 2.47, "Cl": -0.68}, "mean_basin_volumes_Å3": {"In": 30.5, "Pa": 19.2, "Cl": 32.0}}, "structure": {"cell": {"a": 7.211, "b": 7.42, "c": 12.387, "beta": 124.68}, "sites": [["In", "4e", 0.2716, 0.0683, 0.7593], ["Pa", "2a", 0, 0, 0], ["Cl", "4e", 0.1734, 0.0103, 0.254], ["Cl", "4e", 0.2367, 0.7062, 0.039], ["Cl", "4e", 0.3375, 0.1972, 0.0359]], "relaxed_in": "r²SCAN+rVV10", "starting_structure": "a calculated one from the Alexandria database"}, "ground_state": {"method": "r²SCAN+rVV10", "program": "our DFT code", "energy_above_hull_meV_per_atom": 4, "magnetic_order": "antiferromagnetic", "kind_of_order_is_decided_in_this_method": false}, "notes_on_the_results": {"notes": ["The remaining notes are on the crystal's structure and ground state.", "The crystal's relaxation moved far from the starting structure.", "The ground state's moments on protactinium are the spins alone, without the orbital moments that spin–orbit coupling brings. The real moments on protactinium, and their order, may be quite different, or they may vanish.", "The magnetic order is undecided, since the lowest states are too close to rank with confidence. The spins lie 7.2 Å or more apart and hardly couple, so they would be paramagnetic at all but the lowest temperatures.", "The gap depends on the order: in r²SCAN+rVV10 and on the same k-points, another state, with a net moment of 1.0 μB per formula unit, has a gap that is 0.07 eV narrower."]}, "run_times": {"this_property": ["Our DFT code, r²SCAN+rVV10 single point with Bader charges (18 atoms, 72 k-points, spin-polarised): 83 s on 16 vCPUs (AMD EPYC)."]}}